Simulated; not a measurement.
{"formula": "Na2Lu(CO3)2F", "space_group": "C2/c", "property": "refractive index and optical absorption", "method": {"name": "r²SCAN by independent particles, moved to HSE06's gap, without excitons, local fields, phonons or spin–orbit coupling", "program": "dft", "known_error": "In our tests on 54 crystals with direct gaps over 1.2 eV, it missed the refractive index measured below the gap by 3% on average, while Abbe numbers were about a quarter too high, and absorption near the edge was often only half the measured."}, "notes": ["r²SCAN puts lutetium's filled 4f level too high, so it may form the valence top here or mix into it, where a real crystal's doesn't.", "The onsets share the error of HSE06's gap. In our tests on 19 crystals other than halides to which it gave over 6 eV, HSE06 missed the measured gap, mostly an edge of absorption, by 0.65 eV on average, and was usually too narrow.", "Coordinates of k are in the reciprocal axes of the conventional cell.", "The remaining notes are on the crystal's structure and ground state.", "The gap in r²SCAN is typically 20 to 30% too narrow, by our tests."], "structure": {"cell": {"a": 17.279, "b": 6.033, "c": 11.196, "beta": 92.83}, "sites": [["Na", "8f", 0.1111, 0.0928, 0.3793], ["Na", "8f", 0.2557, 0.0938, 0.1367], ["Lu", "8f", 0.06, 0.3418, 0.6276], ["C", "8f", 0.0604, 0.2055, 0.1151], ["C", "8f", 0.2077, 0.4176, 0.5819], ["O", "8f", 0.0048, 0.3204, 0.0627], ["O", "8f", 0.075, 0.0096, 0.0824], ["O", "8f", 0.0993, 0.3035, 0.2], ["O", "8f", 0.1529, 0.419, 0.497], ["O", "8f", 0.1932, 0.304, 0.6766], ["O", "8f", 0.2309, 0.0274, 0.9282], ["F", "8f", 0.0586, 0.2523, 0.8185]], "relaxed_in": "r²SCAN", "starting_structure": "a measured one from the Crystallography Open Database"}, "values": {"refractive_index_at_long_wavelengths": 1.58, "electronic_permittivity": 2.49, "refractive_index_at_589_nm": 1.59, "refractive_index_at_589_nm_by_polarisation": {"at 32° from c": 1.55, "along b": 1.6, "at 35° from a": 1.62}, "birefringence_at_long_wavelengths": 0.069, "birefringence_at_589_nm": 0.072, "abbe_number": 67, "onset_of_direct_absorption_at_1_per_μm_eV": 6.96, "onset_above_band_gap_eV": 0.14, "onset_of_direct_absorption_at_10_per_μm_eV": 8.26, "direct_absorption_at_589_nm_per_μm": 0, "efficiency_of_an_ideal_solar_cell_0.5_μm_thick_by_direct_absorption_percent": 0.0}, "ground_state": {"method": "r²SCAN", "program": "dft", "energy_above_hull_meV_per_atom": 16, "magnetic_order": "none"}, "notes_on_the_results": {"notes": ["Every transition is moved up by 1.33 eV, which makes the least direct gap 6.86 eV, as in HSE06. The band gap in HSE06 is 6.82 eV, and without phonons nothing is absorbed between the two.", "The transition across r²SCAN's least direct gap, at the zone-boundary point k = (0.5, 0.5, 0), is weak: its Kane energy 2|p|²/m is 0.05 eV, as a mean over polarisations. That is summed over the 2 transitions within about 0.03 eV of the lowest. The first transition at that point whose mean Kane energy is 1 eV or more lies 1.57 eV higher.", "Some polarisation reaches 1 per μm at 6.88 eV, and at 7.76 eV all of them do, a spread of 0.89 eV. The first polarisation lies at 22° from a and the last nearly perpendicular to the ab plane, 71° apart.", "Up to 14 eV, the mean ε₂, smoothed by 0.1 eV, has peaks of 4.0 at 9.2 eV and 1.8 at 13.7 eV."]}, "run_times": {"this_property": ["HSE06 single point with band energies (48 atoms, 12 k-points, bands at 3 k-points): 40 s on 16 vCPUs (AMD EPYC).", "r²SCAN single point with independent-particle optics (48 atoms, 30 k-points, 347 bands, k·p interpolation between the k-points): 73 s on 16 vCPUs (AMD EPYC).", "r²SCAN single point with independent-particle optics (48 atoms, 30 k-points, 1 k-point for the optics, 112 empty bands): 26 s on 16 vCPUs (AMD EPYC).", "Together these used 37 vCPU-minutes."]}}